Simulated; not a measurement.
{"formula": "SrNb4Se8", "space_group": "C2/m", "property": "Bader charges", "method": {"name": "r²SCAN+rVV10, with Bader's analysis of the density", "program": "our DFT code", "known_error": "In our tests on over 100 crystals, our DFT code's and VASP's mean charges of an element differed by 0.01 e in the median, and by about 0.3 e at most, in perchlorates, where our DFT code's match a calculation with all the electrons."}, "notes": ["Sites are numbered by element in the order of the structure's list, and are given only where an element's atoms differ by 0.05 e or more.", "A Bader charge is not an oxidation state: in a salt it's usually smaller, and in an alloy it also counts how the atoms share the space.", "Our own script averages the atoms' charges, and gives any maximum of the density on a bond between two like atoms of a non-metal or metalloid to those atoms.", "Electrons between the atoms, as in an electride, count as an atom's unless the density has a maximum there.", "The remaining notes are on the crystal's structure and ground state.", "r²SCAN+rVV10 can give a metal moments that are too large, or that the real one lacks, and can choose the wrong order."], "caution": "The crystal's structure or ground state is in some doubt; see the notes after the results.", "structure": {"cell": {"a": 12.342, "b": 7.179, "c": 9.337, "beta": 127.13}, "sites": [["Sr", "2a", 0, 0, 0], ["Nb", "4h", 0, 0.2976, 0.5], ["Nb", "4i", 0.2769, 0, 0.5043], ["Se", "4i", -0.0031, 0, 0.6768], ["Se", "4i", 0.4668, 0, 0.2455], ["Se", "8j", 0.236, 0.2568, 0.2851]], "relaxed_in": "r²SCAN+rVV10", "starting_structure": "a calculated one from the Alexandria database"}, "values": {"mean_charges_e": {"Sr": 1.54, "Nb": 1.49, "Se": -0.94}, "charges_of_unlike_sites_e": {"Nb1": 1.41, "Nb2": 1.56, "Se1": -0.99, "Se2": -0.85, "Se3": -0.95}, "mean_basin_volumes_Å3": {"Sr": 20.6, "Nb": 13.9, "Se": 31.5}}, "ground_state": {"method": "r²SCAN+rVV10", "program": "our DFT code", "energy_above_hull_meV_per_atom": 76, "magnetic_order": "antiferromagnetic"}, "notes_on_the_results": {"notes": ["The remaining notes are on the crystal's structure and ground state.", "The ground state's bands, in r²SCAN+rVV10, touch or overlap only slightly, and that functional can close a real gap."]}, "run_times": {"this_property": ["Our DFT code, r²SCAN+rVV10 single point with Bader charges (13 atoms, 294 k-points, spin-polarised): 2.4 min on 16 vCPUs (AMD EPYC)."]}}